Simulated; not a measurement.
{"formula": "Cu2MoSe4", "space_group": "P-42m", "property": "relaxed structure and formation energy", "method": {"name": "r²SCAN+rVV10", "program": "dft", "known_error": "On layered crystals in our tests, it missed measured formation enthalpies by 0.08 eV per atom and volumes by 1.9% on average. Its competing phases and elements may have used any of our builds. Put on one zero, their energies agreed within 0.13 meV per atom in nine of ten, but about one magnetic run in fifty ended in another state."}, "notes": ["A learned potential took the relaxation's first steps, and DFT finished it. No distortion of lower symmetry was looked for, except any that an order of spins or orbitals brings, so the crystal may be unstable against one.", "The hull is built from a list of measured and predicted phases of these elements, in the same method. Most of those were relaxed by a learned potential and then loosely by DFT, which in a few left the potential's cell as it was.", "In our tests the cohesive energies of 22 transition metals missed by 0.4 eV per atom on average, and a compound carries its elements' errors in proportion.", "The formation energy is relative to fcc Cu, bcc Mo and trigonal Se.", "r²SCAN+rVV10 puts Cu's and Ag's filled d levels too high, so such a compound's gap is typically 0.6 to 1.1 eV too narrow, and can close."], "values": {"formation_energy_eV_per_atom": -0.386, "energy_above_hull_meV_per_atom": 45, "cohesive_energy_eV_per_atom": 3.97, "band_gap_eV": 0.83, "gap_is_direct": false, "least_direct_gap_eV": 1.22, "density_g_per_cm3": 5.4, "volume_Å3_per_atom": 23.66, "magnetic_order": "none", "dimensions_of_bonding": 2, "is_polar": false, "nearest_neighbours_Å": {"Mo–Se": 2.36, "Cu–Se": 2.4}, "neighbours": {"Cu": "4 Se at 2.40 Å and 2 Mo at 2.75 Å [CuSe₄ tetrahedron]", "Mo": "4 Se at 2.36 Å and 4 Cu at 2.75 Å [MoSe₄ tetrahedron]", "Se": "1 Mo at 2.36 Å and 2 Cu at 2.40 Å"}, "shortest_distances_of_other_pairs_Å": {"Cu–Cu": 3.89}, "lowest_mixture_of_other_formulas": [{"formula": "CuSe", "space_group": "P-3m1", "share_of_atoms": 0.571, "formation_energy_eV_per_atom": -0.189, "structure_is_from": "our own calculations"}, {"formula": "MoSe2", "space_group": "R3m", "share_of_atoms": 0.429, "formation_energy_eV_per_atom": -0.754, "structure_is_from": "the Materials Project"}], "energy_above_that_mixture_meV_per_atom": 45}, "structure": {"cell": {"a": 5.497, "c": 5.48}, "sites": [["Cu", "2e", 0.5, 0, 0], ["Mo", "1a", 0, 0, 0], ["Se", "4n", 0.2441, 0.2441, 0.2566]], "relaxed_in": "r²SCAN+rVV10", "before_relaxation": {"source": "a calculated one from the Alexandria database", "space_group": "P-42m", "cell": {"a": 5.585, "c": 5.96}, "sites": [["Cu", "2e", 0.5, 0, 0], ["Mo", "1a", 0, 0, 0], ["Se", "4n", 0.2415, 0.2415, 0.2388]]}}, "notes_on_the_results": {"notes": ["Through its 4 Se, Cu shares edges with 2 Mo, and corners with 4 Cu (Cu–Se–Cu 108°). Through its 4 Se, Mo shares edges with 4 Cu.", "The strongest bonds, judged by their lengths, form layers, and the shortest contact between those is Se–Se at 3.78 Å.", "Another structure of this formula, one built by analogy with a form of Cu₂WSe₄, in space group I-42m, lies 8 meV per atom below the crystal. That structure has a formation energy of −0.394 eV per atom and 23.2 Å³ per atom, and is listed with 7 atoms in its primitive cell. On its own mesh of k-points, that structure's gap is 1.1 eV in r²SCAN+rVV10.", "No moments survive from a start with parallel spins.", "The band gap is indirect, from A to X. The least direct gap lies at M."]}, "run_times": {"relaxation_and_ground_state": ["The learned potential PET-MAD, first guess at the structure, which DFT may not use (7 atoms): 11 s on 4 vCPUs (Intel Xeon).", "r²SCAN+rVV10 single point, 2 runs (7 atoms): 9 s (48 k-points, spin-polarised) and 19 s (256 k-points) on 4 vCPUs (AMD EPYC).", "r²SCAN+rVV10 relaxation (7 atoms, 96 k-points, 6 steps): 19 s on 4 vCPUs (AMD EPYC).", "r²SCAN+rVV10 relaxation (7 atoms, 250 k-points, 2 steps): 8 s on 16 vCPUs (AMD EPYC).", "r²SCAN+rVV10 single point with band energies, 3 runs (7 atoms, 128 k-points): from 13 s (bands at 7 k-points) to 30 s (bands at 99 k-points) on 4 vCPUs (AMD EPYC), summing to 58 s.", "Together these used 9.9 vCPU-minutes."]}}